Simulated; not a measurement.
{"formula": "AgSCN", "space_group": "C2/c", "property": "electronic permittivity and Born charges", "method": {"name": "HSE06 perturbation theory, with the ions held, on the structure from r²SCAN", "program": "dft", "known_error": "In our tests of HSE06 on 19 crystals without moments, the electronic permittivity was typically 2% from the measured one, and at worst 35% too low."}, "notes": ["The indices and the reflectance, at normal incidence, hold well below the gap and above the vibrations, and the polarisability is by Clausius and Mossotti's relation. A single permittivity is a mean over directions, and the single index and the reflectance follow from the mean electronic permittivity. The principal indices are listed lowest first, and the birefringence is their spread.", "Tensors have x along a and y in the plane of a and b, and a Born tensor is that of the atom at its site's listed position, with a row for each direction of the field.", "The structure's stability wasn't tested in HSE06.", "The remaining notes are on the crystal's structure and ground state.", "r²SCAN puts Cu's and Ag's filled d levels too high, so such a compound's gap is typically 0.6 to 1.1 eV too narrow, and can close."], "structure": {"cell": {"a": 8.751, "b": 8.066, "c": 8.129, "beta": 94.13}, "sites": [["Ag", "8f", 0.0955, 0.1426, 0.0996], ["C", "8f", 0.1426, 0.3936, 0.6103], ["N", "8f", 0.0574, 0.2978, 0.5478], ["S", "8f", 0.239, 0.0314, 0.8024]], "relaxed_in": "r²SCAN", "starting_structure": "a measured one from the Crystallography Open Database"}, "values": {"electronic_permittivity": 4.12, "refractive_index": 2.03, "principal_refractive_indices": [1.84, 2.05, 2.186], "birefringence": 0.345, "reflectance_below_the_gap": 0.116, "electronic_polarisability_Å3_per_formula_unit": 8.71, "electronic_permittivity_tensor": [[4.24, 0, 0.68], [0, 4.2, 0], [0.68, 0, 3.92]], "born_charges_e": [{"site": "Ag", "mean": 1.16, "tensor": [[1.17, -0.04, 0.05], [-0.06, 1.19, 0.12], [0.03, 0.02, 1.12]]}, {"site": "C", "mean": 0.84, "tensor": [[1.13, 1.3, 0.81], [1.01, 1.0, 0.73], [0.64, 0.78, 0.39]]}, {"site": "N", "mean": -1.16, "tensor": [[-1.31, -0.75, -0.51], [-0.65, -1.36, -0.41], [-0.42, -0.41, -0.8]]}, {"site": "S", "mean": -0.85, "tensor": [[-0.99, 0.46, -0.35], [0.37, -0.84, 0.09], [-0.25, 0.16, -0.71]]}]}, "ground_state": {"method": "r²SCAN", "program": "dft", "energy_above_hull_meV_per_atom": 268, "magnetic_order": "none"}, "notes_on_the_results": {"notes": ["The field's k-mesh was a little too coarse. So the response is corrected by two thirds of the change that r²SCAN shows from that mesh to a converged one, since HSE06's electronic permittivity changed by about that share in our tests. Uncorrected, its mean is 4.08."]}, "run_times": {"this_property": ["HSE06 single point (16 atoms, 18 k-points): 31 s on 16 vCPUs (AMD EPYC).", "HSE06 DFPT permittivity and Born charges with their ground state (16 atoms, 18 k-points): 7.7 min on 16 vCPUs (AMD EPYC).", "r²SCAN DFPT permittivity and Born charges with their ground state, 2 runs (16 atoms): 73 s (18 k-points) and 2.4 min (60 k-points, 160-point k-mesh for the field's response in a reduced basis) on 16 vCPUs.", "Together these used 3.2 vCPU-hours."]}}